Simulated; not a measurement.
{"formula": "C32H32N2O4Zn", "space_group": "C2", "property": "band gap", "method": {"name": "HSE06, without phonons or spin–orbit coupling, but for the values that name the coupling", "program": "dft", "known_error": ""}, "notes": ["HSE06's band edges were sought on its k-mesh, at points where the ground state's bands lie at or near their edges, and where its own levels pointed to a narrower gap. So a place that symmetry doesn't fix is usually taken from those bands, and is only rough.", "Coordinates of k are in the reciprocal axes of the conventional cell."], "caution": "The crystal's structure or ground state is in some doubt; see the notes after the results.", "values": {"band_gap_eV": 2.92, "gap_type": "indirect", "valence_top_at": "zone-boundary point k = (0, 0, 0.5)", "conduction_bottom_at": "near k = (0, 0.33, 0)", "least_direct_gap_eV": 2.97, "least_direct_gap_at": "Γ", "band_gap_with_spin_orbit_eV": 2.92}, "structure": {"cell": {"a": 17.445, "b": 8.312, "c": 12.057, "beta": 132.54}, "sites": [["N", "4c", 0.1338, -0.0091, 0.1448], ["H", "4c", 0.0538, 0.9111, 0.6151], ["H", "4c", -0.0074, 0.3435, 0.3238], ["H", "4c", 0.0616, 0.5577, 0.2692], ["H", "4c", 0.0635, 0.6796, 0.4591], ["H", "4c", 0.0556, 0.6663, -0.0103], ["H", "4c", 0.0936, 0.2573, 0.5882], ["H", "4c", 0.1657, 1.0212, 0.8679], ["H", "4c", 0.129, 0.4402, 0.1886], ["H", "4c", 0.1678, 0.3977, 0.0881], ["H", "4c", 0.1705, 0.551, 0.7296], ["H", "4c", 0.2439, 0.1369, 0.0891], ["H", "4c", 0.1802, 0.4675, 0.8736], ["H", "4c", 0.2273, 0.8032, 0.1792], ["H", "4c", 0.2445, 0.9018, 0.3585], ["H", "4c", 0.2662, 0.8049, 0.7337], ["H", "4c", 0.2391, 0.4191, 0.4471], ["Zn", "2a", 0, 0.107, 0], ["C", "4c", -0.0126, 0.6604, 0.7605], ["C", "4c", 0.013, 0.728, 0.3456], ["C", "4c", 0.052, 0.8572, 0.6951], ["C", "4c", 0.0519, 0.2512, 0.3753], ["C", "4c", 0.0529, 0.7219, 0.9057], ["C", "4c", 0.0665, 0.1794, 0.284], ["C", "4c", 0.1162, 0.9201, 0.84], ["C", "4c", 0.1176, 0.8532, 0.9472], ["C", "4c", 0.1078, 0.2037, 0.5216], ["C", "4c", 0.1459, 0.0589, 0.3541], ["C", "4c", 0.176, 0.9792, 0.2833], ["C", "4c", 0.1838, 0.0828, 0.5883], ["C", "4c", 0.1906, 0.911, 0.1086], ["C", "4c", 0.2029, 0.013, 0.5054], ["C", "4c", 0.1954, 0.4147, 0.1997], ["C", "4c", 0.2243, 0.5233, 0.8496], ["O", "4c", 0.0083, 0.2266, 0.1449], ["O", "4c", 0.2334, 0.0454, 0.7337]], "relaxed_in": "r²SCAN+rVV10", "starting_structure": "a measured one from the Crystallography Open Database"}, "ground_state": {"method": "r²SCAN+rVV10", "program": "dft", "energy_above_hull_meV_per_atom": 184, "band_gap_eV": 2.17, "magnetic_order": "none"}, "notes_on_the_results": {"notes": ["Spin–orbit coupling doesn't change the gap in r²SCAN on this structure, and so is taken not to change HSE06's.", "The remaining notes are on the crystal's structure and ground state.", "The crystal's relaxation moved far from the starting structure.", "Its volume ends 8% smaller than in the measured structure from which it began. The calculation leaves out thermal and zero-point expansion."]}, "run_times": {"this_property": ["HSE06 single point with band energies (71 atoms, 18 k-points, bands at 6 k-points): 1.7 min on 32 vCPUs (Intel Xeon).", "r²SCAN single point, 2 runs (71 atoms): 16 s (18 k-points) and 21 s (72 k-points) on 16 vCPUs.", "r²SCAN single point with band energies, 2 runs (71 atoms, 18 k-points): 24 s (bands at 47 k-points) and 42 s (bands at 25 k-points) on 16 vCPUs.", "r²SCAN+SOC single point with band energies (71 atoms, 18 k-points, with a search for the band edges over many further k-points): 92 s on 16 vCPUs (AMD EPYC).", "Together these used 1.8 vCPU-hours.", "Of these, the runs added for a study of the band edges with spin–orbit coupling (methods run: r²SCAN, r²SCAN+SOC) used 52 vCPU-minutes.", "A calculation may also rest on runs that weren't added for it."]}}